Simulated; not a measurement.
{"material": "amorphous SiO₂/largely crystalline HfO₂ with an oxide layer of 50% Mg and 50% Sm", "family": "dipole layers between amorphous silica and largely crystalline hafnia", "design": {"dopant": "Mg", "codopant": "Sm", "share": 50}, "added_cations_1e14_per_cm2": {"Mg": 3.63, "Sm": 3.63}, "method": "Learned potentials made this structure. NEP89 quenched the two films, and PET-MAD relaxed them, and then, with every mass set to 25 u, melted the middle of the stack at 5000 K, held it at 3200 K for 4.5 ps, cooled it to 1400 K in 9 ps and then to 100 K, and relaxed it. r²SCAN in our DFT code at 500 eV (PAW, Γ point, dipole correction) then relaxed it for up to 12 steps, towards 0.12 eV/Å. Atoms tagged 0 stayed where the potentials put them, and those tagged 2 moved as one body. The undoped stacks' and crystalline oxides' values were calculated beforehand in our DFT code, with the same PAW files. A threshold shift is the vacuum step of a blank, which is the same stack with a layer of HfO₂, less this stack's. The learned potential is poor for open 4f shells, so it melted Y in place of Sm, and only the DFT relaxation tells the two apart. There Sm is trivalent, with its 4f electrons held in the core, so their levels are left out of the gap.", "check_against_measurements": "This method missed its check: for six elements, differences between mean shifts were 0.32 V off, where 0.25 was allowed and predicting no change gives 0.44. That supports a large change's direction, and not its size. The other quantities are unchecked. No measured shift was compared for Sm.", "limits": "There is no silicon channel, gate metal or fixed charge, and the layer was put at the interface by hand. The potentials have no explicit long-range electrostatics. PET-MAD's energies favour large dipoles more than r²SCAN's do, so it probably exaggerates differences between layers. The slab's free faces can set its gap. The melt's height is fixed by an assumed volume for each oxide, which the added thickness mostly repeats.", "note": "This is one small glass. Its step scatters from glass to glass by 0.6 to 1.2 V, depending on the layer, so only the mean of many is a prediction. A state's shares are as our DFT code divides it among the atoms, and another division would give other shares.", "caution": "Some of these results are doubtful; see the notes after them.", "zero_of_the_shifts": "The blank only adds HfO₂ to HfO₂, which should shift nothing, yet its vacuum step lies 0.26 ± 0.05 V from that of the stack with no layer, for an unknown cause. So the zero of these shifts is unsure by about that much, and those from the blank were mostly more negative than the measured ones.", "threshold_shift_of_all_cells_V": {"mean": -0.436, "standard_error": 0.072, "cells": 128, "mean_from_the_stack_with_no_layer": -0.172}, "r2SCAN": {"vacuum_step_hafnia_less_silica_eV": -0.434, "slab_gap_eV": 4.415, "highest_filled_state_shares": {"Si": 0.0, "O": 0.95, "Hf": 0.05, "Mg": 0.0, "Sm": 0.0}, "lowest_empty_state_shares": {"Si": 0.04, "O": 0.5, "Hf": 0.37, "Mg": 0.03, "Sm": 0.07}, "threshold_shift_V": -0.832, "largest_force_left_eV_per_angstrom": 0.111, "dopants": {"Mg": {"effective_coordination_number": 4.26, "oxygen_bond_angstrom": 2.005, "share_of_its_oxygens_on_Si": 0.62, "share_of_its_oxygens_on_Hf": 0.56}, "Sm": {"effective_coordination_number": 5.19, "oxygen_bond_angstrom": 2.309, "share_of_its_oxygens_on_Si": 0.63, "share_of_its_oxygens_on_Hf": 0.47}}, "Si_O_Si_bridges": 40, "oxygens_on_one_Si": 17, "O_O_bonds": 0}, "structure_from_the_learned_potentials": {"cell_angstrom": [10.5, 10.5, 28.0], "elements": "Si O Si O O O O O O Si O O Si O O O Si O O O Si O O O Si O O O O O Si O Si Si Si Si Si Si O O O O O Si Si O O O Si O O Si O Si Si O O Si O Si O O O O Si O O O O O Si O O O O Hf O O O O Hf O O Hf O Hf Hf O O O O O Hf O Hf O Hf O Hf Hf Hf O Hf O Hf O Hf O Hf O O Hf O O Hf O Hf O O O O O O Hf Hf Hf Hf O O O O Hf O O O O O O O O O Hf O O O Mg O O O Sm O Sm O O Mg O Sm O Mg Sm O Mg", "tags": "110101100111101110000000111110101111000111001001001010011001101110010001122221121222121211112112111212122211222112112211121112211222222211112212111111111111111111", "positions_angstrom": [[10.106, 3.063, 13.83], [10.308, 0.199, 11.249], [9.562, 9.841, 6.303], [0.306, 8.086, 11.615], [8.583, 8.67, 5.695], [0.348, 3.096, 12.37], [3.666, 0.759, 9.124], [3.155, 3.699, 7.858], [9.185, 4.072, 5.599], [4.258, 5.829, 11.252], [6.998, 9.175, 10.223], [3.345, 9.372, 13.19], [8.013, 8.224, 9.391], [2.905, 9.26, 7.591], [4.306, 8.89, 9.913], [5.228, 0.424, 11.245], [3.112, 9.721, 9.12], [1.441, 1.63, 7.294], [7.373, 2.01, 5.778], [2.531, 6.176, 7.308], [7.741, 3.559, 6.23], [5.068, 5.57, 7.588], [2.299, 7.861, 5.368], [6.284, 1.317, 8.05], [4.353, 8.1, 13.184], [1.26, 3.114, 9.606], [9.509, 8.877, 9.458], [3.769, 4.521, 12.146], [9.962, 9.589, 13.587], [8.574, 0.166, 7.32], [7.447, 5.987, 11.226], [7.752, 3.458, 7.885], [5.55, 9.347, 10.897], [6.968, 2.448, 9.024], [4.577, 3.897, 13.6], [10.499, 0.431, 12.85], [7.122, 0.737, 6.793], [2.515, 6.272, 5.691], [0.587, 4.054, 7.314], [3.319, 2.0, 11.34], [5.895, 4.953, 13.451], [3.568, 5.582, 9.767], [2.121, 0.061, 5.39], [1.067, 1.28, 5.725], [10.083, 6.653, 12.168], [4.037, 5.784, 5.214], [10.129, 0.573, 5.391], [1.668, 9.5, 9.852], [3.575, 5.255, 8.143], [0.416, 9.106, 6.815], [8.745, 3.941, 13.881], [7.108, 8.424, 6.394], [0.176, 6.624, 13.708], [5.492, 5.781, 6.028], [1.964, 9.177, 6.265], [5.658, 8.623, 12.35], [8.081, 6.701, 9.904], [1.657, 3.068, 8.03], [7.347, 8.009, 7.954], [4.462, 1.574, 10.295], [7.759, 4.417, 11.219], [6.373, 9.893, 6.235], [5.829, 6.186, 11.048], [3.616, 7.036, 12.152], [0.192, 9.286, 10.493], [0.985, 2.749, 5.016], [1.237, 5.369, 5.143], [8.145, 2.092, 10.015], [6.233, 7.219, 5.762], [6.572, 4.59, 5.702], [0.334, 4.105, 5.713], [0.028, 5.492, 11.177], [9.351, 4.422, 17.146], [2.263, 8.24, 21.163], [0.5, 3.307, 22.978], [4.012, 7.127, 21.45], [5.757, 5.72, 20.964], [0.481, 1.821, 19.251], [3.936, 1.622, 19.344], [7.516, 0.5, 22.915], [5.725, 2.564, 18.784], [4.008, 3.311, 22.977], [0.506, 0.498, 22.921], [4.005, 1.876, 21.452], [2.004, 1.558, 17.042], [0.512, 7.124, 21.457], [9.393, 5.678, 18.748], [7.504, 3.31, 22.974], [9.592, 6.998, 17.187], [7.567, 6.88, 19.12], [7.274, 9.737, 15.626], [4.428, 4.33, 15.24], [9.254, 4.46, 22.552], [1.554, 0.554, 13.259], [9.265, 0.55, 18.826], [2.25, 0.463, 20.967], [0.679, 8.273, 17.757], [5.544, 9.178, 17.432], [3.636, 1.009, 13.218], [2.254, 4.459, 22.552], [2.198, 0.596, 18.799], [5.756, 2.991, 21.157], [3.987, 7.906, 17.436], [4.004, 5.751, 22.918], [0.502, 1.873, 21.45], [4.018, 8.559, 22.978], [7.308, 8.176, 16.964], [0.59, 4.436, 18.95], [5.757, 4.461, 22.546], [7.511, 8.56, 22.976], [5.762, 8.243, 21.155], [5.832, 5.695, 18.885], [9.579, 1.491, 17.065], [9.255, 5.72, 20.971], [2.418, 5.292, 18.722], [4.309, 4.312, 18.879], [9.265, 9.712, 22.548], [9.265, 8.241, 21.163], [3.069, 2.862, 13.936], [2.21, 6.813, 17.305], [5.56, 6.576, 17.099], [0.516, 8.556, 22.984], [7.504, 6.83, 15.488], [3.485, 2.652, 16.009], [0.428, 3.083, 17.326], [7.507, 1.876, 21.446], [5.765, 9.709, 22.547], [6.987, 4.154, 18.677], [5.287, 2.088, 16.939], [5.759, 0.467, 20.964], [7.503, 5.752, 22.924], [7.512, 7.126, 21.451], [4.008, 0.5, 22.92], [2.253, 2.988, 21.167], [9.26, 0.466, 20.96], [2.248, 5.715, 20.968], [4.477, 7.557, 14.694], [7.473, 1.553, 19.275], [4.019, 6.963, 19.235], [8.793, 9.431, 17.72], [0.506, 5.748, 22.929], [2.263, 9.709, 22.552], [2.708, 9.354, 17.909], [9.254, 2.994, 21.158], [8.422, 6.704, 12.371], [5.68, 5.993, 15.127], [5.391, 2.48, 13.203], [2.308, 4.023, 17.128], [0.472, 6.938, 19.349], [9.28, 5.674, 15.298], [4.064, 0.766, 15.136], [9.702, 3.585, 10.439], [0.402, 3.378, 15.188], [0.602, 9.025, 15.895], [2.097, 3.492, 11.508], [0.492, 9.842, 18.988], [1.332, 8.567, 13.93], [5.524, 2.74, 9.85], [5.628, 0.22, 16.169], [9.304, 10.39, 15.576], [9.561, 1.476, 13.744], [7.096, 3.541, 12.861]]}, "structure_after_r2SCAN": {"cell_angstrom": [10.5, 10.5, 28.0], "elements": "Si O Si O O O O O O Si O O Si O O O Si O O O Si O O O Si O O O O O Si O Si Si Si Si Si Si O O O O O Si Si O O O Si O O Si O Si Si O O Si O Si O O O O Si O O O O O Si O O O O Hf O O O O Hf O O Hf O Hf Hf O O O O O Hf O Hf O Hf O Hf Hf Hf O Hf O Hf O Hf O Hf O O Hf O O Hf O Hf O O O O O O Hf Hf Hf Hf O O O O Hf O O O O O O O O O Hf O O O Mg O O O Sm O Sm O O Mg O Sm O Mg Sm O Mg", "tags": "110101100111101110000000111110101111000111001001001010011001101110010001122221121222121211112112111212122211222112112211121112211222222211112212111111111111111111", "positions_angstrom": [[9.921, 3.081, 13.669], [10.226, 0.238, 11.074], [9.562, 9.841, 6.303], [0.229, 8.127, 11.512], [8.583, 8.67, 5.695], [0.184, 3.186, 12.235], [3.648, 0.782, 9.054], [3.155, 3.699, 7.858], [9.185, 4.072, 5.599], [4.19, 5.881, 11.204], [7.004, 9.217, 10.221], [3.252, 9.488, 12.921], [8.0, 8.254, 9.383], [2.905, 9.26, 7.591], [4.313, 8.926, 9.876], [5.228, 0.492, 11.157], [3.108, 9.744, 9.104], [1.441, 1.63, 7.294], [7.373, 2.01, 5.778], [2.531, 6.176, 7.308], [7.741, 3.559, 6.23], [5.068, 5.57, 7.588], [2.299, 7.861, 5.368], [6.284, 1.317, 8.05], [4.211, 8.198, 13.051], [1.271, 3.102, 9.588], [9.499, 8.878, 9.342], [3.672, 4.571, 12.06], [9.778, 9.61, 13.394], [8.574, 0.166, 7.32], [7.365, 6.012, 11.206], [7.752, 3.458, 7.885], [5.542, 9.406, 10.864], [6.906, 2.465, 9.024], [4.396, 3.933, 13.52], [10.33, 0.452, 12.684], [7.122, 0.737, 6.793], [2.515, 6.272, 5.691], [0.587, 4.054, 7.314], [3.25, 2.037, 11.233], [5.745, 4.96, 13.406], [3.529, 5.628, 9.725], [2.121, 0.061, 5.39], [1.067, 1.28, 5.725], [10.031, 6.696, 12.055], [4.037, 5.784, 5.214], [10.129, 0.573, 5.391], [1.66, 9.527, 9.812], [3.575, 5.255, 8.143], [0.416, 9.106, 6.815], [8.55, 3.932, 13.75], [7.108, 8.424, 6.394], [0.128, 6.644, 13.578], [5.492, 5.781, 6.028], [1.964, 9.177, 6.265], [5.593, 8.674, 12.319], [8.047, 6.741, 9.92], [1.657, 3.068, 8.03], [7.347, 8.009, 7.954], [4.414, 1.613, 10.225], [7.613, 4.441, 11.139], [6.373, 9.893, 6.235], [5.758, 6.261, 11.027], [3.516, 7.099, 12.043], [0.162, 9.316, 10.387], [0.985, 2.749, 5.016], [1.237, 5.369, 5.143], [8.033, 2.065, 10.042], [6.233, 7.219, 5.762], [6.572, 4.59, 5.702], [0.334, 4.105, 5.713], [-0.046, 5.575, 11.026], [9.033, 4.503, 16.929], [1.899, 8.286, 20.982], [0.136, 3.352, 22.797], [3.648, 7.172, 21.269], [5.394, 5.766, 20.783], [0.13, 1.884, 19.076], [3.574, 1.678, 19.162], [7.152, 0.546, 22.734], [5.357, 2.643, 18.62], [3.644, 3.356, 22.796], [0.143, 0.544, 22.74], [3.642, 1.921, 21.271], [1.664, 1.613, 16.885], [0.148, 7.169, 21.276], [9.022, 5.735, 18.55], [7.14, 3.355, 22.793], [9.206, 7.101, 17.059], [7.199, 6.942, 18.963], [6.831, 9.798, 15.458], [4.122, 4.41, 15.113], [8.89, 4.505, 22.37], [1.371, 0.596, 13.136], [8.89, 0.63, 18.651], [1.886, 0.509, 20.785], [0.342, 8.324, 17.622], [5.157, 9.255, 17.335], [3.469, 1.057, 13.104], [1.89, 4.504, 22.37], [1.837, 0.654, 18.631], [5.392, 3.037, 20.975], [3.627, 7.968, 17.284], [3.641, 5.796, 22.737], [0.138, 1.919, 21.268], [3.654, 8.604, 22.797], [6.909, 8.262, 16.831], [0.224, 4.497, 18.773], [5.393, 4.506, 22.364], [7.148, 8.605, 22.795], [5.399, 8.289, 20.974], [5.474, 5.754, 18.72], [9.217, 1.581, 16.9], [8.891, 5.765, 20.79], [2.048, 5.36, 18.564], [3.957, 4.375, 18.738], [8.901, 9.757, 22.366], [8.902, 8.287, 20.982], [2.838, 2.93, 13.74], [1.858, 6.868, 17.108], [5.214, 6.663, 16.943], [0.153, 8.602, 22.803], [7.134, 6.972, 15.319], [3.105, 2.73, 15.843], [0.085, 3.137, 17.169], [7.143, 1.921, 21.264], [5.401, 9.754, 22.366], [6.636, 4.23, 18.474], [4.906, 2.185, 16.777], [5.396, 0.512, 20.783], [7.139, 5.798, 22.742], [7.148, 7.172, 21.27], [3.645, 0.546, 22.739], [1.889, 3.033, 20.985], [8.897, 0.512, 20.779], [1.884, 5.761, 20.787], [4.133, 7.676, 14.577], [7.106, 1.636, 19.099], [3.646, 7.013, 19.064], [8.34, 9.544, 17.577], [0.142, 5.794, 22.747], [1.9, 9.755, 22.371], [2.344, 9.405, 17.756], [8.89, 3.039, 20.977], [8.366, 6.678, 12.37], [5.354, 6.066, 15.014], [5.208, 2.497, 13.176], [1.982, 4.086, 16.99], [0.137, 6.968, 19.173], [8.961, 5.819, 15.047], [3.683, 0.795, 15.036], [9.612, 3.673, 10.192], [0.222, 3.316, 15.036], [0.236, 9.065, 15.779], [1.996, 3.492, 11.528], [0.114, 9.913, 18.792], [1.245, 8.63, 13.885], [5.447, 2.802, 9.775], [5.248, 0.298, 16.086], [8.92, 10.451, 15.365], [9.354, 1.511, 13.499], [6.914, 3.523, 12.749]]}, "notes_on_the_results": {"known_limit": "Where our DFT code holds a lanthanide's 4f shell in the core, it uses pslibrary's PAW files with an added f projector. That projector was set by agreement with VASP, so a repeat in VASP isn't wholly independent. "}, "run_times": ["melt and quench of 2 cells with the learned potential PET-MAD, 64 runs (162 atoms): 2,073 to 5,385 s each on 4 vCPUs (AMD EPYC, Intel Xeon).", "r²SCAN relaxation in our DFT code, 128 runs (162 atoms): 126 to 837 s each on 16 vCPUs (AMD EPYC, Intel Xeon).", "HSE06 single point in our DFT code, 4 runs (162 atoms): 454 to 574 s each on 16 vCPUs (AMD EPYC)."]}